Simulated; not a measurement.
{"formula": "Sc6ReO12", "space_group": "R-3", "property": "a calculation that gave no result", "of": {"calculation": "the phonons' Boltzmann equation", "settings": {"functional": "r2SCAN", "temperature": 300, "grain": 100}}, "method": {"name": "the phonons' Boltzmann equation, for the crystal as relaxed in r²SCAN", "program": "dft"}, "notes": ["The remaining notes are on the crystal's structure and ground state.", "The magnetic orders were compared without spin–orbit coupling, which is strong on Re, and can change which is lowest.", "r²SCAN can choose the wrong magnetic order, or give one to a crystal that really has none."], "caution": "The crystal's structure or ground state is in some doubt; see the notes after the results.", "structure": {"cell": {"a": 9.25, "c": 8.698}, "sites": [["Sc", "18f", 0.0329, 0.2489, 0.6401], ["Re", "3a", 0, 0, 0], ["O", "18f", 0.0243, 0.1858, 0.8818], ["O", "18f", 0.0245, 0.217, 0.3945]], "relaxed_in": "r²SCAN", "starting_structure": "a calculated one from the Materials Project"}, "ground_state": {"method": "r²SCAN", "program": "dft", "energy_above_hull_meV_per_atom": 14, "magnetic_order": "antiferromagnetic", "kind_of_order_is_decided_in_this_method": false}, "notes_on_the_results": {"notes": ["The conductivity isn't settled, since in 1 of the first 2 pairs of displaced supercells the electrons settled with other magnetic moments than the crystal's at rest.", "The remaining notes are on the crystal's structure and ground state.", "The magnetic order is undecided, since the lowest states are too close to rank with confidence.", "The gap depends on the order: in r²SCAN and on the same k-points, another state, with a net moment of 1.0 μB per formula unit, has a gap that is 0.15 eV narrower.", "Without a U, the gap in r²SCAN of a compound with moments on an open d shell can be several times too narrow."]}, "run_times": {"this_calculation": ["Drawing of randomly displaced supercells: 3 s on 4 vCPUs (AMD EPYC).", "r²SCAN single point, 4 runs (spin-polarised): from 68 s (114 atoms, 4 k-points) to 4.9 min (190 atoms, 2×2×2 k-mesh) on 16 vCPUs, summing to 11 min.", "Together these used 3.1 vCPU-hours."]}}